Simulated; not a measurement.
{"film": "Rh", "face": "Rh(111)", "precursor": "Rh(hfac)(CO)2", "co_reactants": ["NH3"], "abbreviations": {"Hhfac": "hexafluoroacetylacetone (enol), C5H2O2F6", "hfac": "hexafluoroacetylacetonate, C5HO2F6"}, "about": "A calculated cycle of thermal atomic layer deposition (ALD), in growth on one face of the film itself, so it says nothing of nucleation on another material. Its values are calculated, and use a measurement only where they say so. The precursor and the process may never have been tried, and volatility wasn't calculated. * marks an adsorbed species, (g) a gas and (s) a solid. Formulas show which atoms are joined, and no multiple bonds.", "caveat": "In rev-vdW-DF2's tests of this slab with Cl, CO and an adatom, a finer k-mesh than the energies' moved an energy of adsorption by up to 0.01 eV (0.6%), a wider cell (where the site was the same) by 0.04 eV (2.1%), and more held layers by 0.06 eV (3.0%), where the percentages are of those energies' mean size. The clean slab has no moment in rev-vdW-DF2, but r²SCAN+rVV10 has a magnetic state that is 3 meV an atom lower, which isn't used.", "series": ["Thermal ALD on Rh(111) with NH3, in which the metal's precursor changes", "Thermal ALD on Rh(111) from Rh(hfac)(CO)2, in which the co-reactant changes", "Thermal ALD from Rh(hfac)(CO)2 and NH3, in which the film or its face changes"], "conditions": "Rh(hfac)(CO)2 at 10 Pa for 2 s, then NH3 at 100 Pa for 10 s, each followed by 5 s in vacuum.", "method": {"slab": "The slab was cut from the crystal at rev-vdW-DF2's lattice (a = 3.811 Å), and is 6.6 Å thick, with its lowest 50% of atoms held.", "dft": "Plane-wave PAW DFT in our DFT code. Each adsorbed fragment and each step was calculated alone on a slab about 11 to 14 Å wide. Learned potentials proposed poses and paths, and rev-vdW-DF2 gave the structures and the adsorbates' harmonic vibrations. r²SCAN+rVV10, optB88-vdW and RPBE are single points on those. optB88-vdW is close kin to rev-vdW-DF2, so their agreement shows little. RPBE has no dispersion, and can leave a molecule unbound on those structures, which acts as a false barrier to its landing, so its kinetics means little for bulky precursors.", "network": "The steps were listed by rule: the loss of each ligand, the scissions of small fragments, chosen transfers of H and of ligands, and the ways to volatile products. A step outside that list may be faster. A metal complex or silane that any of our cycles doses is taken only in the pose in which it lands, even where a step makes it on the face. Some have a form that is lower by 0.2 to about 2 eV, so such a step can be far too slow. A larger ligand breaks down only by the one or two routes that a rough search with the learned potential PET-MAD found easiest, and takes H in one order. That choice matters: for one Ru precursor, adding other cycles' carbon fragments cut the growth 7 to 600 times, and the precursor's own deposition thousands of times.", "rates": "Harmonic transition-state theory, on the adsorbates' own modes less a saddle's lowest, with those under 50 cm⁻¹ raised to that, and ideal gases with their full entropy. There's no tunnelling, and equivalent paths count once. Diffusion and a molecule's landing in its adsorbed state are assumed to have no barrier. An atom joins or leaves a solid, with no barrier, as a bare adatom. On a flat face a lone one usually lies well above the solid, so the last ligand may leave more easily at a real step or island. A metal atom can also do so with one of the face's O, as at a kink, and in a further run with one halogen. Either can give etching, which may or may not be real. Where DFT's layers of a compound film's own elements, or of Al or Zn, gather into islands, atoms also pass straight between those and the solids, which can speed etching as well as growth, though a step's values are a lone adatom's. Other atoms first have to leave theirs.", "simulation": "Our own mean-field rate equations, with 15 sites a nm² and nothing fitted to measurements, ran from the clean face for up to 100 cycles. Residues can go on building up for thousands, so even a growth that isn't marked as still changing may later fall, or stop. By-products never return, one with a metal, Si or B but no C or H leaves no faster than its vapour pressure in that functional allows (where it isn't also a reactant, and the calculated solids and 100 Pa of O2 can make it up; RPBE's is often many powers of ten above the others', and can give false etching), and the face keeps its structure. In a cycle, residues stay on top and block the face, and a solid that their chemical potentials favour is only noted. The precursor was also run by itself, on the steps that all its cycles on this face share, and once more with its metal's carbides, nitrides, oxides and phosphides free to grow and one atomic layer of the film within reach. Any carbon of its own can also become graphite, with no barrier, in a third such run, and in no other. In those three its own O, and its N except on a nitride, are crowded as its other fragments are. No other solid has a surface of its own, so the model can miss the growth of an oxide that ends a real window. The cycles ended sooner only where they repeated exactly, or were very slow to integrate. Any others are marked as still changing if their deposit varied by over 5% plus 0.005 atoms a nm² in the last 30, unless they swing. A swing's mean can depend on the time steps. Bare foreign adatoms that are under 1e-20 a site name no solid, unless the face also holds islands of them, or bare carbon chains.", "crowding": "A fragment's binding weakens as in DFT's layers of it, or of one with the same two or more atoms other than H, and steeply beyond the densest, which a small cell can make too sharp for a large ligand. Any other, and NH3, is raised by the layer's spreading pressure times its van der Waals footprint, and if it's volatile by at most its binding. Any attraction in DFT's layers is left out, unless single atoms gather into islands. A gas with a calculated vapour pressure counts as volatile above 1e-4 Pa, a sharp switch that can itself start or stop the growth. Only this cycle's own layers lend their curves, so another cycle on this face may crowd the same fragment differently. A molecule that may lie on top of the layer takes almost no room, so one that evaporates slowly can pile up past a layer. A metal complex's saddle is raised as its reactants are, and any other by the mean of its two sides. There are no hydrogen bonds between unlike species, so NH3 and H2O are hindered too much. In 5678 of our rev-vdW-DF2 calculations of a fragment or a saddle in a layer of another, made after this rule was chosen, the mean rise was 0.52 eV, and 0.80 eV by this rule, whose mean error was 0.50 eV (77% of the rises' mean size). 40% of those layers were of O, CO, Cl or F, and 75% on pure metals. A full layer can jam, since a step's products need their whole size in it, which can give a false lack of growth. Growth can be very sensitive to those sizes: making one residue 7% smaller cut one cycle's a hundredfold, and giving fragments that differ only in H their own sizes, in place of one, moved some onsets by over 200 K, in several functionals alike. The model also assumes that H crowds only H, that bare metal atoms crowd only each other, that a co-reactant's own O, N, halogen, Si, B, Al or Zn species crowd only each other (but for O beside a halide or oxide precursor), and that all the rest crowd each other. In DFT's layers those groups do crowd each other. The assumption stands in for a real layer's defects and for reactions on top of it, so the groups' amounts can add up to more than a real face holds. One further run has a single group. Where a layer was calculated in two cells, and its lone fragment binds more strongly in the wider one than in the narrower, that gain is left out, as is any smaller repulsion."}, "checks_against_measurements": ["This model missed our pass mark against published processes (70% of each outcome right, and temperatures within 50 K, better than guessing their median and 75% in order). So did an earlier version, whose cases guided its changes. It ran at its own doses, on flat faces, and is fitted to no case, but wasn't built blind to any. Growth counted, self-limited or not, at any temperature that the paper tried, unless one foreign solid stayed favoured. The figures are rev-vdW-DF2's. Its new cases are too few for a pass. Of 6 processes that grew the metal, it grew it in 3, but all of those are just old cases with one more dose. In 6 that grew an oxide or a nitride, it grew no metal, but nothing else either. For 7 precursors, its temperatures of decomposition were a mean 219 K from the published ones (42% of the absolute temperature; +162 K with its sign), or 120 K (23%; +40 K) if their carbon can become graphite, against 85 K for guessing their median. Many of the published ones are only upper bounds, and one is disputed. On the old cases, which are no test of the changes, it grew the metal in 19 of the 24 that did (RPBE in 4, and rev-vdW-DF2 in 2 if every adsorbate crowds every other), and wrongly in 3 of the 11 that didn't. It was off by 78 K (16%; +58 K) in 18 lowest reported temperatures of growth, against 47 K for guessing, and by 267 K (50%; +255 K) in 8 of decomposition, or 126 K (24%; +37 K) with graphite, against 86 K. Temperatures outside 50 to 650 °C count as those ends, and without graphite 9 of the 15 precursors didn't decompose below 650 °C. Most of the processes that grew the metal burn the ligands of Ru, Rh or Ir, and none confirms the model's growth from a chloride, or of a silicide or an aluminide.", "Against the tabulated enthalpies of 26 whole reactions of 12 precursors (halides, carbonyls and RuO₄), for each molecule of precursor, the mean absolute error was 1.57 eV (47% of the mean size) in rev-vdW-DF2, 1.59 (47%) in r²SCAN+rVV10, 1.94 (57%) in optB88-vdW and 1.76 (52%) in RPBE. Every one was too far uphill in every method, so the methods' spread doesn't show this error. VASP repeated three of them in all but RPBE, and was a further 0.05 to 0.36 eV uphill (2% to 13% of the error). In rev-vdW-DF2, 93 differences between them of over 0.3 eV (5.1 on average) were 15% off, and 95% had the right sign. So rev-vdW-DF2 missed our pass mark (0.5 eV and 15%). For 3 that burn two precursors' ligands, the mean absolute error was 5.53 eV (8.9% of the mean size) in rev-vdW-DF2, 4.46 (7.1%) in r²SCAN+rVV10, 5.67 (9.1%) in optB88-vdW and 4.88 (7.8%) in RPBE. So rev-vdW-DF2 missed our pass mark (the same).", "Against 15 barriers of small molecules on Ru, Rh, Ir and NiAl, derived from measurements (three are those of functionals that match molecular beams, one of them RPBE), the mean absolute error was 0.41 eV (46% of the mean size) in rev-vdW-DF2, 0.50 (55%) in r²SCAN+rVV10, 0.35 (39%) in optB88-vdW and 0.16 (18%) in RPBE. On average rev-vdW-DF2 put the 7 from the gas 0.56 eV (77%) too low, the 5 splittings on the surface 0.29 eV (31%) too low and the 3 recombinations 0.28 eV (22%) too high. In rev-vdW-DF2, 29 differences between them of over 0.2 eV (0.87 on average) were 58% off, and 86% had the right sign. So rev-vdW-DF2 missed our pass mark (0.2 eV and 25%, with differences under 50% off and 85% right in sign). RPBE met it. Trends between faces are barely tested. No measured case had a halogen, a precursor or a large ligand, or was on Mo or a silicide.", "Against 9 binding energies of H, O and small molecules on Ru, Rh and Ir, derived from measurements, the mean absolute error was 0.33 eV (29% of the mean size) in rev-vdW-DF2, 0.49 (43%) in r²SCAN+rVV10, 0.33 (29%) in optB88-vdW and 0.29 (25%) in RPBE. In rev-vdW-DF2, all of them were too strong. RPBE's error is mostly that of NH₃ and two alkanes, which it binds too weakly or not at all. In rev-vdW-DF2, 7 differences between them of over 0.2 eV (0.61 on average) were 25% off, and 100% had the right sign. So rev-vdW-DF2 missed our pass mark (0.2 eV and 25%, with differences under 50% off and 85% right in sign). Trends between faces are barely tested. No measured case had a halogen, a precursor or a large ligand, or was on Mo or a compound."], "this_network": {"fragments": 69, "steps": {"with a saddle": 108, "with an estimated top": 1, "dropped, since a fragment of theirs falls apart by itself": 1}, "layers": 18}, "how_steps_are_given": "Each functional's list is the reaction energy and the barrier (electronic, in eV), and log10 of the rate constant per second at 200, 300 and 400 °C. All are for the bare face, and count from reactants that lie apart, so crowding changes them. A rate is the constant times each reactant's coverage, and a landing's is for one site at its dose's pressure. The bonds and the prefactor are rev-vdW-DF2's, and the prefactor goes with the electronic barrier at 300 °C. The lists of fastest steps rank only scissions, chosen transfers and desorption, and not additions or most other reverse steps, which may be faster.", "cycle": {"simulation": "rev-vdW-DF2's at 375 °C", "outcome": "self-limited growth", "its last cycle's balance for each Rh atom, to two figures, without traces but with side reactions, which an endless supply of gas can make huge": "Rh(hfac)(CO)2(g) + 3.3 NH3(g) → Rh(s) + 0.68 CF3CHO(g) + 2.3 HCN(g) + 3.3 CO(g) + 2 H2(g) + 0.51 N2(g) + 4 HF(g)", "route": "One closed route along that cycle's net flows, for one unit of Rh. Others run beside it, so its net reaction needn't be the balance.", "net": {"reaction": "Rh(hfac)(CO)2(g) + 2 NH3(g) → Rh(s) + CF3CHO(g) + 2 HCN(g) + 3 CO(g) + 1/2 H2(g) + 3 HF(g)", "electronic energy, and free energy at 200, 300 and 400 °C with each gas at 1 bar, in eV": {"rev-vdW-DF2": [5.38, -0.09, -1.09, -2.1], "r²SCAN+rVV10": [6.14, 0.67, -0.34, -1.34], "optB88-vdW": [5.19, -0.28, -1.29, -2.3], "RPBE": [4.34, -1.13, -2.14, -3.15]}, "agreement": "The functionals agree on the sign at 300 °C, where they differ by up to 1.80 eV, or 148% of its mean size.", "by_other_methods": {"about": "Enthalpy at 298 K, partly from measurement. The gases and the solid's free atoms are in each method, in Gaussians, with rev-vdW-DF2's vibrations. The atoms condense by their elements' measured enthalpies of sublimation (CRC Handbook, 2000), and a compound forms from its elements in rev-vdW-DF2. It has no spin–orbit coupling, whose lowering of a heavy atom would put deposition further downhill. No rate or simulation uses it. Against the tabulated enthalpies of 12 reductions of gaseous halides and oxides by H₂, the mean absolute error was 0.46 eV (20% of the mean size) in ωB97M-V, 0.55 (23%) in ωB97M(2) and 0.35 (15%) in CCSD(T). So ωB97M-V missed our pass mark (0.5 eV and 15%). On the 26 reactions by which the slabs' methods were checked, the mean absolute error was 0.72 eV (21% of the mean size) in ωB97M-V, 0.85 (25%) in ωB97M(2) and 0.32 (9.4%) in CCSD(T). On the 3 that burn ligands, the mean absolute error was 1.68 eV (2.7% of the mean size) in ωB97M-V, 1.68 (2.7%) in ωB97M(2) and 0.32 (2.1%) in CCSD(T) (on the 1 that gave a value). No scored case had Rh or Ir.", "enthalpy_at_25_°C_eV": {"CCSD(T)": 3.01, "ωB97M-V": 3.2, "ωB97M(2)": 3.46}}}, "doses": [{"dose": "Rh(hfac)(CO)2", "sum": "Rh(hfac)(CO)2(g) → Rh(s) + CF3CHO(g) + 1/2 CF3* + 3 CO(g) + 3/2 CF*", "steps": [{"step": "Rh(hfac)(CO)2(g) → Rh(hfac)(CO)2*", "rev-vdW-DF2": [-3.38, 0.0, 3.6, 3.6, 3.5], "r²SCAN+rVV10": [-4.25, 0.0, 3.6, 3.6, 3.5], "optB88-vdW": [-3.41, 0.0, 3.6, 3.6, 3.5], "RPBE": [-0.41, 0.0, 1.5, 0.8, 0.3]}, {"step": "Rh(hfac)(CO)2* → Rh(hfac)(CO)* + CO*", "rev-vdW-DF2": [0.09, 0.4, 9.3, 10.0, 10.6], "r²SCAN+rVV10": [0.2, 0.44, 8.9, 9.7, 10.3], "optB88-vdW": [0.09, 0.38, 9.5, 10.2, 10.7], "RPBE": [-0.15, 0.27, 10.7, 11.2, 11.6], "bonds_at_the_saddle": "Rh–C 2.93 Å", "log10_prefactor": 13.5}, {"step": "Rh(hfac)(CO)* → Rh(CO)* + hfac*", "rev-vdW-DF2": [0.21, 5.8, 7.0, 7.9], "r²SCAN+rVV10": [0.14, 0.6, 6.5, 7.6, 8.3], "optB88-vdW": [0.28, 0.72, 5.1, 6.4, 7.4], "RPBE": [0.25, 0.81, 4.2, 5.7, 6.7], "bonds_at_the_saddle": "Rh–O 2.77 Å", "log10_prefactor": 12.8}, {"step": "hfac* → CHC(CF3)O* + CF3CO*", "rev-vdW-DF2": [-0.02, 0.72, 6.4, 7.7, 8.6], "r²SCAN+rVV10": [-0.02, 0.78, 5.7, 7.1, 8.1], "optB88-vdW": [0.06, 0.77, 5.8, 7.2, 8.2], "RPBE": [-0.26, 0.6, 7.7, 8.8, 9.5], "bonds_at_the_saddle": "C–C 1.93 Å", "log10_prefactor": 14.0}, {"step": "CHC(CF3)O* → CC(CF3)O* + H*", "rev-vdW-DF2": [-0.05, 0.52, 8.6, 9.4, 10.0], "r²SCAN+rVV10": [-0.11, 0.52, 8.7, 9.5, 10.0], "optB88-vdW": [0.02, 0.59, 7.9, 8.8, 9.5], "RPBE": [-0.01, 0.57, 8.1, 9.0, 9.6], "bonds_at_the_saddle": "C–H 1.61 Å", "log10_prefactor": 14.0}, {"step": "CC(CF3)O* → CF3CO* + C*", "rev-vdW-DF2": [-0.1, 0.69, 6.0, 7.2, 8.1], "r²SCAN+rVV10": [-0.23, 0.67, 6.2, 7.4, 8.2], "optB88-vdW": [-0.08, 0.71, 5.8, 7.0, 7.9], "RPBE": [0.02, 0.7, 5.9, 7.1, 8.0], "bonds_at_the_saddle": "C–C 2.03 Å", "log10_prefactor": 13.3}, {"step": "CF3CO* + H* → CF3CHO*", "rev-vdW-DF2": [0.45, 0.7, 4.9, 6.3, 7.2], "r²SCAN+rVV10": [0.49, 0.74, 4.5, 5.9, 6.9], "optB88-vdW": [0.36, 0.69, 5.0, 6.3, 7.3], "RPBE": [0.43, 0.67, 5.2, 6.5, 7.4], "bonds_at_the_saddle": "C–H 1.38 Å", "log10_prefactor": 12.4}, {"step": "CF3CHO* → CF3CHO(g)", "rev-vdW-DF2": [1.24, 1.24, 5.6, 7.7, 9.2], "r²SCAN+rVV10": [1.63, 1.63, 1.5, 4.4, 6.4], "optB88-vdW": [1.29, 1.29, 5.1, 7.4, 8.9], "RPBE": [0.15, 0.15, 13.0, 13.1, 13.1], "log10_prefactor": 18.7}, {"step": "CF3CO* → CF3* + CO*", "rev-vdW-DF2": [-0.88, 1.38, -0.8, 1.7, 3.5], "r²SCAN+rVV10": [-0.92, 1.41, -1.0, 1.5, 3.3], "optB88-vdW": [-0.89, 1.4, -0.9, 1.6, 3.4], "RPBE": [-0.99, 1.37, -0.7, 1.8, 3.6], "bonds_at_the_saddle": "C–C 2.02 Å", "log10_prefactor": 13.9}, {"step": "CF3* → CF2* + F*", "times": "1/2", "rev-vdW-DF2": [-0.09, 0.35, 9.2, 9.8, 10.3], "r²SCAN+rVV10": [-0.21, 0.34, 9.3, 9.9, 10.3], "optB88-vdW": [-0.09, 0.34, 9.3, 9.9, 10.4], "RPBE": [0.11, 0.45, 8.1, 8.9, 9.5], "bonds_at_the_saddle": "C–F 1.94 Å", "log10_prefactor": 12.9}, {"step": "Rh(CO)* → Rh* + CO*", "rev-vdW-DF2": [0.14, 0.35, 9.2, 9.9, 10.3], "r²SCAN+rVV10": [0.17, 0.31, 9.6, 10.2, 10.6], "optB88-vdW": [0.18, 0.34, 9.3, 9.9, 10.4], "RPBE": [0.25, 0.42, 8.5, 9.3, 9.8], "bonds_at_the_saddle": "Rh–C 2.54 Å", "log10_prefactor": 12.9}, {"step": "CF2* → CF* + F*", "times": "1/2", "rev-vdW-DF2": [-0.68, 0.38, 9.0, 9.7, 10.2], "r²SCAN+rVV10": [-0.83, 0.38, 9.0, 9.7, 10.2], "optB88-vdW": [-0.67, 0.36, 9.2, 9.8, 10.3], "RPBE": [-0.57, 0.43, 8.5, 9.2, 9.8], "bonds_at_the_saddle": "F–C 1.85 Å", "log10_prefactor": 13.0}, {"step": "CO* → CO(g)", "times": "3", "rev-vdW-DF2": [2.1, 2.1, -5.7, -1.9, 0.7], "r²SCAN+rVV10": [2.3, 2.3, -7.8, -3.7, -0.8], "optB88-vdW": [2.0, 2.0, -4.6, -1.0, 1.5], "RPBE": [1.58, 1.58, -0.2, 2.7, 4.6], "log10_prefactor": 16.6}, {"step": "C* + F* → CF*", "rev-vdW-DF2": [-0.44, 1.05, 1.6, 3.5, 4.9], "r²SCAN+rVV10": [-0.21, 1.28, -0.8, 1.5, 3.2], "optB88-vdW": [-0.41, 1.06, 1.5, 3.4, 4.8], "RPBE": [-0.61, 0.95, 2.6, 4.4, 5.6], "bonds_at_the_saddle": "C–F 1.92 Å", "log10_prefactor": 12.8}, {"step": "Rh* → Rh(s)", "reaction_energy_eV": {"rev-vdW-DF2": -1.55, "r²SCAN+rVV10": -1.62, "optB88-vdW": -1.47, "RPBE": -1.36}}]}, {"dose": "NH3", "sum": "1/2 CF3* + 2 NH3(g) + 3/2 CF* → 2 HCN(g) + 1/2 H2(g) + 3 HF(g)", "steps": [{"step": "CF3* → CF2* + F*", "times": "1/2", "values": "as above"}, {"step": "CF2* → CF* + F*", "times": "1/2", "values": "as above"}, {"step": "NH3(g) → NH3*", "times": "2", "rev-vdW-DF2": [-1.14, 0.0, 5.3, 5.2, 5.2], "r²SCAN+rVV10": [-1.26, 0.0, 5.3, 5.2, 5.2], "optB88-vdW": [-1.13, 0.0, 5.3, 5.2, 5.2], "RPBE": [-0.59, 0.0, 5.3, 5.2, 5.2]}, {"step": "CF* → C* + F*", "times": "2", "rev-vdW-DF2": [0.44, 1.49, -2.4, 0.3, 2.2], "r²SCAN+rVV10": [0.21, 1.49, -2.4, 0.3, 2.2], "optB88-vdW": [0.41, 1.47, -2.2, 0.5, 2.4], "RPBE": [0.61, 1.56, -3.2, -0.3, 1.7], "bonds_at_the_saddle": "C–F 1.92 Å", "log10_prefactor": 13.4}, {"step": "NH3* + F* → NH2* + HF*", "times": "2", "rev-vdW-DF2": [0.34, 0.67, 6.0, 7.1, 7.8], "r²SCAN+rVV10": [0.51, 0.77, 5.0, 6.2, 7.1], "optB88-vdW": [0.39, 0.71, 5.6, 6.7, 7.5], "RPBE": [0.16, 0.64, 6.3, 7.3, 8.0], "bonds_at_the_saddle": "N–H 1.60 Å, H–F 1.01 Å", "log10_prefactor": 13.0}, {"step": "NH2* → NH* + H*", "times": "2", "rev-vdW-DF2": [-0.28, 0.91, 5.2, 6.6, 7.6], "r²SCAN+rVV10": [-0.34, 0.91, 5.1, 6.5, 7.6], "optB88-vdW": [-0.22, 0.98, 4.4, 6.0, 7.1], "RPBE": [-0.19, 1.01, 4.0, 5.7, 6.8], "bonds_at_the_saddle": "N–H 1.41 Å", "log10_prefactor": 14.6}, {"step": "NH* → H* + N*", "times": "2", "rev-vdW-DF2": [0.08, 1.17, 2.4, 4.3, 5.7], "r²SCAN+rVV10": [-0.01, 1.18, 2.2, 4.2, 5.6], "optB88-vdW": [0.15, 1.23, 1.8, 3.8, 5.3], "RPBE": [0.13, 1.2, 2.0, 4.0, 5.4], "bonds_at_the_saddle": "N–H 1.46 Å", "log10_prefactor": 14.6}, {"step": "C* + N* → CN*", "times": "2", "rev-vdW-DF2": [0.47, 1.88, -6.2, -2.8, -0.4], "r²SCAN+rVV10": [0.58, 2.05, -8.1, -4.3, -1.6], "optB88-vdW": [0.36, 1.87, -6.2, -2.8, -0.3], "RPBE": [0.3, 1.81, -5.5, -2.2, 0.2], "bonds_at_the_saddle": "C–N 1.84 Å", "log10_prefactor": 13.7}, {"step": "CN* + H* → HCN*", "times": "2", "rev-vdW-DF2": [-0.02, 0.82, 4.6, 6.1, 7.2], "r²SCAN+rVV10": [0.11, 0.87, 4.0, 5.6, 6.8], "optB88-vdW": [-0.05, 0.84, 4.4, 5.9, 7.0], "RPBE": [-0.04, 0.81, 4.6, 6.1, 7.2], "bonds_at_the_saddle": "C–H 1.44 Å", "log10_prefactor": 13.3}, {"step": "HCN* → HCN(g)", "times": "2", "rev-vdW-DF2": [1.53, 1.53, 0.9, 3.6, 5.5], "r²SCAN+rVV10": [1.79, 1.79, -1.9, 1.4, 3.6], "optB88-vdW": [1.42, 1.42, 2.1, 4.7, 6.4], "RPBE": [0.79, 0.79, 8.8, 10.2, 11.1], "log10_prefactor": 17.1}, {"step": "F* + H* → HF*", "rev-vdW-DF2": [0.21, 0.78, 6.0, 7.4, 8.3], "r²SCAN+rVV10": [0.47, 0.97, 3.9, 5.6, 6.9], "optB88-vdW": [0.2, 0.79, 5.9, 7.3, 8.3], "RPBE": [-0.13, 0.68, 7.0, 8.2, 9.0], "bonds_at_the_saddle": "F–H 1.39 Å", "log10_prefactor": 14.2}, {"step": "HF* → HF(g)", "times": "3", "rev-vdW-DF2": [0.19, 0.19, 11.6, 11.8, 12.0], "r²SCAN+rVV10": [0.25, 0.25, 11.0, 11.3, 11.5], "optB88-vdW": [0.21, 0.21, 11.4, 11.6, 11.8], "RPBE": [0.05, 0.05, 13.0, 13.0, 13.0], "log10_prefactor": 13.5}, {"step": "2 H* → H2*, with no saddle by assumption", "times": "1/2", "note": "Many starts of H2* fell apart as they relaxed on the learned potential PET-MAD, so the simulation lets it split and rejoin with no saddle, beside any path that has one. DFT didn't test that.", "reaction_energy_eV": {"rev-vdW-DF2": 0.57, "r²SCAN+rVV10": 0.62, "optB88-vdW": 0.53, "RPBE": 0.53}}, {"step": "H2* → H2(g)", "times": "1/2", "rev-vdW-DF2": [0.47, 0.47, 9.4, 10.2, 10.7], "r²SCAN+rVV10": [0.65, 0.65, 7.4, 8.6, 9.3], "optB88-vdW": [0.39, 0.39, 10.3, 10.9, 11.3], "RPBE": [0.22, 0.22, 12.0, 12.3, 12.6], "log10_prefactor": 14.3}]}]}, "competing_reactions": {"fastest_steps_of_each_reactant_and_ligand": {"Rh(hfac)(CO)2*": [{"step": "Rh(hfac)(CO)2* → Rh(hfac)(CO)* + CO*", "values": "as above"}, {"step": "Rh(hfac)(CO)2* → Rh(CO)2* + hfac*", "rev-vdW-DF2": [0.13, 0.87, 3.9, 5.5, 6.6], "r²SCAN+rVV10": [0.09, 0.89, 3.7, 5.3, 6.4], "optB88-vdW": [0.23, 0.9, 3.6, 5.2, 6.4], "RPBE": [0.11, 0.88, 3.8, 5.4, 6.5], "bonds_at_the_saddle": "Rh–O 2.37 Å", "log10_prefactor": 13.1}, {"step": "Rh(hfac)(CO)2* → Rh(CF3C(O)CC(CF3)O)(CO)2* + H*", "rev-vdW-DF2": [0.29, 1.36, 0.4, 2.7, 4.3], "r²SCAN+rVV10": [0.29, 1.48, -0.8, 1.7, 3.5], "optB88-vdW": [0.41, 1.49, -0.9, 1.6, 3.4], "RPBE": [0.26, 1.28, 1.3, 3.4, 5.0], "bonds_at_the_saddle": "C–H 1.58 Å", "log10_prefactor": 14.7}, {"step": "Rh(hfac)(CO)2* → Rh(hfac)(CO)2(g)", "rev-vdW-DF2": [3.38, 3.38, -16.6, -10.3, -5.9], "r²SCAN+rVV10": [4.25, 4.25, -25.9, -17.9, -12.4], "optB88-vdW": [3.41, 3.41, -16.9, -10.5, -6.1], "RPBE": [0.41, 0.41, 13.0, 13.1, 13.1], "log10_prefactor": 19.5}], "NH3*": [{"step": "NH3* + F* → NH2* + HF*", "values": "as above"}, {"step": "NH3* → NH3(g)", "rev-vdW-DF2": [1.14, 1.14, 4.3, 6.2, 7.5], "r²SCAN+rVV10": [1.26, 1.26, 3.0, 5.1, 6.5], "optB88-vdW": [1.13, 1.13, 4.4, 6.2, 7.5], "RPBE": [0.59, 0.59, 10.1, 11.0, 11.6], "log10_prefactor": 16.2}, {"step": "hfac* + NH3* → Hhfac* + NH2*", "rev-vdW-DF2": [0.2, 0.83, 4.0, 5.5, 6.5], "r²SCAN+rVV10": [0.19, 0.87, 3.6, 5.1, 6.2], "optB88-vdW": [0.24, 0.83, 4.1, 5.5, 6.5], "RPBE": [0.3, 0.89, 3.4, 4.9, 6.0], "bonds_at_the_saddle": "N–H 2.20 Å, O–H 1.00 Å", "log10_prefactor": 12.8}, {"step": "NH3* → NH2* + H*", "rev-vdW-DF2": [0.13, 1.37, -0.7, 1.6, 3.2], "r²SCAN+rVV10": [0.05, 1.38, -0.8, 1.5, 3.1], "optB88-vdW": [0.19, 1.42, -1.3, 1.1, 2.7], "RPBE": [0.29, 1.52, -2.3, 0.2, 2.0], "bonds_at_the_saddle": "N–H 1.43 Å", "log10_prefactor": 13.6}], "CO*": [{"step": "CO* → CO(g)", "values": "as above"}, {"step": "CO* → C* + O*", "rev-vdW-DF2": [0.96, 2.8, -16.9, -11.8, -8.2], "r²SCAN+rVV10": [0.79, 2.83, -17.2, -12.1, -8.4], "optB88-vdW": [1.0, 2.84, -17.4, -12.2, -8.5], "RPBE": [1.24, 3.04, -19.5, -13.9, -10.0], "bonds_at_the_saddle": "C–O 1.86 Å", "log10_prefactor": 12.8}], "hfac*": [{"step": "hfac* → CHC(CF3)O* + CF3CO*", "values": "as above"}, {"step": "hfac* → CF3C(O)CC(CF3)O* + H*", "rev-vdW-DF2": [0.19, 0.84, 6.0, 7.4, 8.3], "r²SCAN+rVV10": [0.27, 0.91, 5.3, 6.8, 7.8], "optB88-vdW": [0.23, 0.94, 5.0, 6.5, 7.6], "RPBE": [-0.14, 0.83, 6.2, 7.5, 8.4], "bonds_at_the_saddle": "C–H 1.66 Å", "log10_prefactor": 14.8}, {"step": "hfac* + NH3* → Hhfac* + NH2*", "values": "as above"}]}, "the_precursor_alone": {"about": "One dose and purge of the precursor on the clean face at 400 °C, in rev-vdW-DF2's simulation.", "gases_given_off_less_taken_up_per_nm2": {"CO(g)": 10, "Rh(hfac)(CO)2(g)": -3.1, "CF3CHO(g)": 2.0, "HF(g)": 0.38, "H2(g)": 0.37}, "left_on_each_nm2": {"CF*": 5.8, "F*": 2.0, "CF3*": 1.5}, "one_of_its_routes": "Rh(hfac)(CO)2(g) → Rh(s) + CF3CHO(g) + 1/2 CF3* + 3 CO(g) + 3/2 CF*", "steps": [{"step": "Rh(hfac)(CO)2(g) → Rh(hfac)(CO)2*", "values": "as above"}, {"step": "Rh(hfac)(CO)2* → Rh(hfac)(CO)* + CO*", "values": "as above"}, {"step": "Rh(hfac)(CO)* → Rh(CO)* + hfac*", "values": "as above"}, {"step": "hfac* → CF3C(O)CC(CF3)O* + H*", "values": "as above"}, {"step": "CF3C(O)CC(CF3)O* → CC(CF3)O* + CF3CO*", "rev-vdW-DF2": [-0.26, 0.64, 6.4, 7.5, 8.3], "r²SCAN+rVV10": [-0.39, 0.61, 6.8, 7.8, 8.5], "optB88-vdW": [-0.15, 0.74, 5.4, 6.7, 7.6], "RPBE": [-0.13, 0.85, 4.2, 5.6, 6.7], "bonds_at_the_saddle": "C–C 1.95 Å", "log10_prefactor": 13.1}, {"step": "CC(CF3)O* → CF3CO* + C*", "values": "as above"}, {"step": "CF3CO* + H* → CF3CHO*", "values": "as above"}, {"step": "CF3CHO* → CF3CHO(g)", "values": "as above"}, {"step": "CF3CO* → CF3* + CO*", "values": "as above"}, {"step": "CF3* → CF2* + F*", "times": "1/2", "values": "as above"}, {"step": "Rh(CO)* → Rh* + CO*", "values": "as above"}, {"step": "CF2* → CF* + F*", "times": "1/2", "values": "as above"}, {"step": "CO* → CO(g)", "times": "3", "values": "as above"}, {"step": "C* + F* → CF*", "values": "as above"}, {"step": "Rh* → Rh(s)", "values": "as above"}]}, "by_thermodynamics": {"about": "Each reactant's most favourable overall reaction by itself or with the film, whatever its rate, among the calculated solids and this network's gases, by rev-vdW-DF2's free energy at 300 °C.", "Rh(hfac)(CO)2": {"reaction": "Rh(hfac)(CO)2(g) → RhF3(s) + 4 C(s) + CHF3(g) + 2 CO2(g)", "electronic energy, and free energy at 200, 300 and 400 °C with each gas at 1 bar, in eV": {"rev-vdW-DF2": [-2.44, -3.49, -3.69, -3.89], "r²SCAN+rVV10": [-2.92, -3.97, -4.17, -4.37], "optB88-vdW": [-2.77, -3.82, -4.02, -4.22], "RPBE": [-1.55, -2.6, -2.8, -3.0]}, "agreement": "The functionals agree on the sign at 300 °C, where they differ by up to 1.37 eV, or 37% of its mean size."}, "NH3": {"reaction": "NH3(g) → 3/2 H2(g) + 1/2 N2(g)", "electronic energy, and free energy at 200, 300 and 400 °C with each gas at 1 bar, in eV": {"rev-vdW-DF2": [0.84, -0.01, -0.12, -0.24], "r²SCAN+rVV10": [0.99, 0.14, 0.03, -0.09], "optB88-vdW": [0.77, -0.08, -0.19, -0.31], "RPBE": [0.8, -0.05, -0.16, -0.28]}, "agreement": "The functionals disagree on the sign at 300 °C, where they differ by up to 0.22 eV, or 176% of its mean size."}}, "decomposition_in_the_gas": {"method": "Single points in Gaussian bases in our DFT code, on PBE0-D3(BJ) structures, for the single steps that a search with the learned potential OrbMol-v2 found likeliest. Saddles have transition-state theory's rates, and bonds that break without one a ceiling, from rejoining at every collision. The rates are for 10 Pa of the vapour in 100 Pa of N2, and are forward ones alone, so less is lost where the products rejoin. Surfaces, chains and routes of several steps aren't counted, and can be far faster. Against 5 measured rates of silanes' and aluminium alkyls' eliminations at high pressure, the rates were off by a mean factor of 18.1 in ωB97M-V, 19.8 in PBE0-D3(BJ) and 86.0 in r²SCAN-D4. As free-energy barriers, in ωB97M-V, 8 differences between them of over 0.2 eV (0.68 on average) were 29% off, and 100% had the right sign. So ωB97M-V missed our pass mark (tenfold, with differences under 50% off and 85% right in sign). No transition metal's rate was checked, nor the slowing at low pressure. These rates aren't in the simulation.", "Rh(hfac)(CO)2": {"fastest_at_400_°C": "Rh(hfac)(CO)2 → Rh(hfac)(CO) + CO", "log10 of a ceiling on the calculated channels' forward rate per second at 200, 300 and 400 °C": {"ωB97M-V": [-3.6, 0.2, 2.9], "PBE0-D3(BJ)": [-6.6, -2.2, 0.8], "r²SCAN-D4": [-8.3, -3.6, -0.4], "ωB97M(2)": [-6.4, -2.1, 1.0], "CCSD(T)": [-5.9, -1.6, 1.3]}}, "NH3": {"fastest_at_400_°C": "NH3 → NH2 + H", "log10 of a ceiling on the calculated channels' forward rate per second at 200, 300 and 400 °C": {"ωB97M-V": [-38.2, -29.6, -23.6], "PBE0-D3(BJ)": [-36.8, -28.6, -22.7], "r²SCAN-D4": [-36.3, -28.1, -22.3], "ωB97M(2)": [-38.4, -29.8, -23.8], "CCSD(T)": [-37.9, -29.4, -23.5]}}}}, "simulated_growth": {"about": "Simulated every 25 °C. Growth is the metal's atoms a nm² in the last cycle, and counts from 0.15. It's unlimited, as in chemical vapour deposition, if it's over 30 or if a dose of the precursor by itself still deposits over a quarter as much after 200 to 1,900 s of it, on the shared steps, which lack any traps or routes that this cycle's add. That deposit may then still be changing, by tenfold or more. What one reactant deposits otherwise is named at about that share, and etching is a net loss of the metal. Such rates assume an endless supply of gas. Self-limited growth needn't be saturated, since the cycle may clear the residues that stop a reactant by itself. A window is where growth is self-limited, the metal's share of the deposit is within 9 at.% of the film's, the precursor doesn't go on depositing with its residues, and no foreign solid is named. One is named only if it's favoured at the end of every dose (in unlimited growth, of the precursor's), among the elements and the incomplete set of compounds, nearly all binary, that were calculated. The face also has to hold over one atom a nm² of each of its foreign elements, even if only in whole ligands, so a solid may be favoured within a window too. Of several, the one that gains most for each of its atoms is named, though another may be more stable. All four functionals put every checked deposition from a halide, a carbonyl or RuO4 too far uphill, by about half of its enthalpy's mean size, so a lack of growth, or etching, may be false even where they agree.", "doubt": "The precursor's carbon has no sink in the model's main runs, so any that stays shuts the face, and limits the growth by assumption. A lack of deposition by the precursor alone, or a window's upper end, is therefore no sign that it's stable. In the other limit, if its carbon can also become graphite with no barrier, which may be too easy, the precursor alone still stops up to 650 °C in rev-vdW-DF2. Other residues, or fragments that don't reach bare C, can still shut the face, so that is no sign of stability either.", "rev-vdW-DF2": {"outcomes": {"50 to 200 °C": "no growth of Rh, with solid C favoured", "225 °C": "self-limited growth, with solid C favoured", "250 °C": "no growth of Rh, with solid C favoured", "275 to 300 °C": "self-limited growth, with solid C favoured", "325 to 650 °C": "self-limited growth"}, "°C": [100, 150, 200, 250, 300, 350, 400], "Rh in a cycle": [0, 0, 0.023, 0.062, 1.8, 3.0, 3.1], "Rh from the precursor alone, with no sink for its carbon": [0, 0, 0, 0, 0, 0, 0], "Rh from the precursor alone, if its residues can form solids, and its carbon graphite, with no barrier": [0, 0, 0, 0, 0, 0, 0], "still_changing_in_the_last_cycle": "125 °C", "earlier_cycles_that_did_grow_where_the_last_doesn't,_if_ten_or_more": {"150 °C": 13, "250 °C": 11}, "C left in broken ligands by its first dose": [6.3, 7.3, 10, 12, 7.9, 7.4, 7.3], "at_200_°C_where_the_cycles_give_no_growth": {"left_on_each_nm2": {"N*": 6.7, "CC(CF3)O*": 3.6, "CH*": 0.45, "CF*": 0.27}, "most_limiting_step": "C* + N* → CN*, in the dose and purge of NH3. Its barrier on the bare face is 1.88 eV. Made ten times faster both ways, it raises the growth a few cycles later from 0.024 to 0.22, the most of 15 tried that pile up no residue. Over the last 20 of 200 more cycles the mean growth is 0.16 with that haste, and 0.027 without."}}, "r²SCAN+rVV10": {"outcomes": {"50 to 225 °C": "no growth of Rh, with solid C favoured", "250 °C": "self-limited growth, with solid C favoured", "275 to 300 °C": "no growth of Rh, with solid C favoured", "325 to 350 °C": "self-limited growth, with solid C favoured", "375 to 650 °C": "self-limited growth"}, "°C": [100, 150, 200, 250, 300, 350, 400], "Rh in a cycle": [0, 0.022, 0.0051, 0.17, 0.13, 1.2, 2.0], "Rh from the precursor alone, with no sink for its carbon": [0.015, 0.0063, 0, 0, 0, 0, 0], "Rh from the precursor alone, if its residues can form solids, and its carbon graphite, with no barrier": [0.026, 0.0074, 0, 0, 0, 0, 0], "still_changing_in_the_last_cycle": "150 °C", "earlier_cycles_that_did_grow_where_the_last_doesn't,_if_ten_or_more": {"175 °C": 15}, "C left in broken ligands by its first dose": [6.9, 7.1, 8.1, 12, 12, 7.8, 7.6], "at_225_°C_where_the_cycles_give_no_growth": {"left_on_each_nm2": {"N*": 7.2, "CC(CF3)O*": 3.0, "CHC*": 0.69, "CH*": 0.63}, "most_limiting_step": "C* + N* → CN*, in the dose and purge of NH3. Its barrier on the bare face is 2.05 eV. Made ten times faster both ways, it raises the growth a few cycles later from 0.023 to 0.089, the most of 16 tried that pile up no residue. Over the last 20 of 200 more cycles the mean growth is 0.095 with that haste, and 0.023 without."}}, "optB88-vdW": {"outcomes": {"50 to 250 °C": "no growth of Rh, with solid C favoured", "275 to 300 °C": "self-limited growth, with solid C favoured", "325 to 650 °C": "self-limited growth"}, "°C": [100, 150, 200, 250, 300, 350, 400], "Rh in a cycle": [0.0062, 0, 0.011, 0.12, 2.4, 3.1, 2.9], "Rh from the precursor alone, with no sink for its carbon": [0, 0, 0, 0, 0, 0, 0], "Rh from the precursor alone, if its residues can form solids, and its carbon graphite, with no barrier": [0.0059, 0, 0, 0, 0, 0, 0], "still_changing_in_the_last_cycle": "125 °C", "earlier_cycles_that_did_grow_where_the_last_doesn't,_if_ten_or_more": {"150 °C": 14, "225 °C": 79}, "C left in broken ligands by its first dose": [6.5, 8.0, 11, 11, 7.4, 7.2, 7.1], "at_250_°C_where_the_cycles_give_no_growth": {"left_on_each_nm2": {"CF*": 9.6, "N*": 6.3, "CN*": 0.16, "C*": 0.051}, "most_limiting_step": "C* + N* → CN*, in the dose and purge of NH3. Its barrier on the bare face is 1.87 eV. Made ten times faster both ways, it raises the growth a few cycles later from 0.12 to 0.41, the most of 22 tried that pile up no residue. Over the last 20 of 200 more cycles the mean growth is 0.4 with that haste, and 0.12 without."}}, "RPBE": {"outcomes": {"50 to 550 °C": "no growth of Rh, with solid C favoured", "575 °C": "no growth of Rh", "600 to 650 °C": "self-limited growth"}, "°C": [100, 150, 200, 250, 300, 350, 400], "Rh in a cycle": [0, 0.0076, 0.0057, 0, 0.0058, 0.014, 0.022], "Rh from the precursor alone, with no sink for its carbon": [0, 0, 0, 0, 0, 0, 0], "Rh from the precursor alone, if its residues can form solids, and its carbon graphite, with no barrier": [0, 0, 0, 0, 0, 0, 0], "C left in broken ligands by its first dose": [0.51, 0.56, 0.65, 1.6, 1.7, 1.5, 1.4], "at_400_°C_where_the_cycles_give_no_growth": {"left_on_each_nm2": {"C*": 1.4, "N*": 0.52, "CF*": 0.11}, "most_limiting_step": "None was confirmed. Making Rh(hfac)(CO)2* → Rh(hfac)(CO)* + CO* ten times faster both ways raises the growth a few cycles later from 0.021 to 0.05, the most of 21 tried that pile up no residue, but that gain fades. Over the last 20 of 200 more cycles the mean growth is 0.021 with that haste, and 0.016 without. No other step was followed so long."}}, "rev-vdW-DF2, if every adsorbate crowds every other": {"50 to 375 °C": "no growth of Rh, with solid C favoured", "400 to 650 °C": "self-limited growth"}}, "one_simulated_cycle": {"about": "Cycle 4 of rev-vdW-DF2's simulation at 375 °C, on each nm². Only the largest amounts are given.", "doses": [{"dose": "Rh(hfac)(CO)2", "gases_given_off_less_taken_up": {"CO(g)": 10, "Rh(hfac)(CO)2(g)": -3.1, "CF3CHO(g)": 2.1, "H2(g)": 0.34, "HF(g)": 0.26, "N2(g)": 0.14, "HCN(g)": 0.07}, "left_after_its_purge": {"CF*": 5.8, "N*": 5.0, "F*": 2.0, "CF3*": 1.5}}, {"dose": "NH3", "gases_given_off_less_taken_up": {"HF(g)": 12, "NH3(g)": -10, "HCN(g)": 7.2, "H2(g)": 6.1, "N2(g)": 1.5}, "left_after_its_purge": {"N*": 5.3, "CN*": 0.076}}]}, "simulated_window_up_to_400_°C": {"rev-vdW-DF2": "325 to 400 °C", "r²SCAN+rVV10": "375 to 400 °C", "optB88-vdW": "325 to 400 °C", "RPBE": "none", "agreement": "The functionals disagree on whether there is one.", "rev-vdW-DF2, if every adsorbate crowds every other": "400 °C", "what the precursor's own deposition leaves of each window if its carbon can also become graphite with no barrier": {"rev-vdW-DF2": "325 to 400 °C", "r²SCAN+rVV10": "375 to 400 °C", "optB88-vdW": "325 to 400 °C"}, "caveat": "Within rev-vdW-DF2's window, a long dose of the precursor by itself favours solid RhF3. It might go on decomposing on that solid, which the model can't show, so a real window may end far lower.", "solids_within_a_cycle": "At 375 °C rev-vdW-DF2 favours solid RhF3 after Rh(hfac)(CO)2, by 0.03 eV an atom. The model keeps such atoms on top, for another dose to remove, so a real film may be less pure, or that solid.", "self-limited growth, without the window's other conditions": {"rev-vdW-DF2": "225 and 275 to 400 °C", "r²SCAN+rVV10": "250 and 325 to 400 °C", "optB88-vdW": "275 to 400 °C", "RPBE": "none"}}}